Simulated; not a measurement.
{"series": "Permittivity and gap: rutile TiO₂ with n times 1 La for Ti and 1 interstitial H, in the lowest arrangement found, stress-free", "what_changes": "the share", "about": "These values are gathered from the members' own records, and the series may have further members that aren't given here. A pair of members is compared in the methods that have both. The methods disagree on it if two put it in opposite orders, each by more than any stated margin, and it's otherwise too close to tell if one is within that margin. Signs are counted likewise. A percentage is null where the mean size is within the margin. Agreement between methods doesn't show that they're right.", "quantities": [{"quantity": "1000 over the mean static permittivity", "methods_and_checks": [{"for": ["n = 0"], "about": "DFT in VASP at 0 K, in small ordered cells, from structures that the learned potential PET-MAD proposed. Each functional has its own relaxations. A ferroelectric cell's permittivity is that of one frozen domain. So a dopant or strain that makes it more polar can lower it here, and yet raise it at room temperature, by bringing the Curie point nearer. No such permittivity has a check against measurements. Of the checks against measurements that bear on such cells, r²SCAN+rVV10 passed 1 and missed 2, as the members' records say. Undoped rutile TiO₂ is much too soft here. Its permittivity in r²SCAN+rVV10 is about 270 along a and 440 along c, against a measured 90 and 167 at room temperature, and 115 and 251 at 4 K (Samara and Peercy). So it probably turns polar too readily with strain or dopants. In PBEsol even the stress-free crystal distorts, by its vibration at (½, ½, ¼), which the real one doesn't."}, {"for": ["n = 1 in 16 formula units, Ti₁₅LaHO₃₂", "n = 1 in 8 formula units, Ti₇LaHO₁₆", "n = 2 in 8 formula units, Ti₆La₂H₂O₁₆"], "about": "DFT in VASP at 0 K, in small ordered cells, from structures that the learned potential PET-MAD proposed. Each functional has its own relaxations. A ferroelectric cell's permittivity is that of one frozen domain. So a dopant or strain that makes it more polar can lower it here, and yet raise it at room temperature, by bringing the Curie point nearer. No such permittivity has a check against measurements. Of the checks against measurements that bear on such cells, r²SCAN+rVV10 passed 1 and missed 3, as the members' records say. It missed the check of changes with doping and alloying. A doped cell is one arrangement in one shape of cell, either of which can decide the sign of a change. Undoped rutile TiO₂ is much too soft here. Its permittivity in r²SCAN+rVV10 is about 270 along a and 440 along c, against a measured 90 and 167 at room temperature, and 115 and 251 at 4 K (Samara and Peercy). So it probably turns polar too readily with strain or dopants. In PBEsol even the stress-free crystal distorts, by its vibration at (½, ½, ¼), which the real one doesn't."}], "members": [{"member": "n = 0", "note": "Its own record lists a doubt.", "r²SCAN+rVV10": 3.1, "PBEsol": 2.1, "LDA": 4.1}, {"member": "n = 1 in 16 formula units, Ti₁₅LaHO₃₂", "note": "By formal charges, its ions' shifts give a polarisation in µC/cm² of 10.4 in r²SCAN+rVV10, 11.8 in PBEsol and 10 in the LDA. Its own record lists a doubt.", "r²SCAN+rVV10": 5.8, "PBEsol": 4.6, "LDA": 6.2}, {"member": "n = 1 in 8 formula units, Ti₇LaHO₁₆", "note": "By formal charges, its ions' shifts give a polarisation in µC/cm² of 7.5 in r²SCAN+rVV10, 7.6 in PBEsol and 7.7 in the LDA. Its own record lists a doubt.", "r²SCAN+rVV10": 24.9, "PBEsol": 24.9, "LDA": 27.8}, {"member": "n = 2 in 8 formula units, Ti₆La₂H₂O₁₆", "note": "By formal charges, its ions' shifts give a polarisation in µC/cm² of 16.3 in r²SCAN+rVV10, 11.3 in PBEsol and 18.3 in the LDA. The rutile cell ends in another form in PBEsol than in r²SCAN+rVV10 and the LDA, so their values are for different structures, in which some distances differ by about 1.2 Å or more, even at one volume. Its own record lists a doubt.", "r²SCAN+rVV10": 18.5, "PBEsol": 29.0, "LDA": 24.6}], "agreement": {"margin": 0.4, "all methods": {"on_each_member's_sign": {"agree": 4, "disagree": 0}, "on_each_pair's_order": {"agree": 5, "disagree": 1}}, "PBEsol against r²SCAN+rVV10": {"on_each_member's_sign": {"agree": 4, "disagree": 0}, "on_each_pair's_order": {"agree": 5, "disagree": 1}, "mean_difference": 2.08, "mean_absolute_difference_as_percent_of_the_mean_size": 24.3, "mean_absolute_difference_in_changes_between_members_as_percent_of_their_mean_size": 46.2}, "LDA against r²SCAN+rVV10": {"on_each_member's_sign": {"agree": 4, "disagree": 0}, "on_each_pair's_order": {"agree": 6, "disagree": 0}, "mean_difference": 2.6, "mean_absolute_difference_as_percent_of_the_mean_size": 19.9, "mean_absolute_difference_in_changes_between_members_as_percent_of_their_mean_size": 24.3}}}, {"quantity": "the permittivity between fields of ±1 MV/cm along the most polarisable axis", "methods_and_checks": [{"for": ["n = 0"], "about": "DFT in VASP at 0 K, in small ordered cells, from structures that the learned potential PET-MAD proposed. Each functional has its own relaxations. Of the checks against measurements that bear on such cells, r²SCAN+rVV10 passed none and missed 1, as the members' records say."}, {"for": ["n = 1 in 16 formula units, Ti₁₅LaHO₃₂", "n = 1 in 8 formula units, Ti₇LaHO₁₆", "n = 2 in 8 formula units, Ti₆La₂H₂O₁₆"], "about": "DFT in VASP at 0 K, in small ordered cells, from structures that the learned potential PET-MAD proposed. Each functional has its own relaxations. Of the checks against measurements that bear on such cells, r²SCAN+rVV10 passed none and missed 1, as the members' records say. A doped cell is one arrangement in one shape of cell, either of which can decide the sign of a change."}], "members": [{"member": "n = 0", "note": "Its own record lists a doubt.", "r²SCAN+rVV10": 304.0, "PBEsol": 415.0, "LDA": 272.0}, {"member": "n = 1 in 16 formula units, Ti₁₅LaHO₃₂", "note": "The field switches it in every functional. Its own record lists a doubt.", "r²SCAN+rVV10": 284.0, "PBEsol": 350.0, "LDA": 248.0}, {"member": "n = 1 in 8 formula units, Ti₇LaHO₁₆", "note": "Its own record lists a doubt.", "r²SCAN+rVV10": 54.9, "PBEsol": 52.6, "LDA": 47.3}, {"member": "n = 2 in 8 formula units, Ti₆La₂H₂O₁₆", "note": "The rutile cell ends in another form in PBEsol than in r²SCAN+rVV10 and the LDA, so their values are for different structures, in which some distances differ by about 1.2 Å or more, even at one volume. Its own record lists a doubt.", "r²SCAN+rVV10": 80.3, "PBEsol": 36.2, "LDA": 51.1}], "agreement": {"margin": 8.2, "all methods": {"on_each_member's_sign": {"agree": 4, "disagree": 0}, "on_each_pair's_order": {"agree": 5, "disagree": 1}}, "PBEsol against r²SCAN+rVV10": {"on_each_member's_sign": {"agree": 4, "disagree": 0}, "on_each_pair's_order": {"agree": 5, "disagree": 1}, "mean_difference": 32.7, "mean_absolute_difference_as_percent_of_the_mean_size": 30.9, "mean_absolute_difference_in_changes_between_members_as_percent_of_their_mean_size": 56.1}, "LDA against r²SCAN+rVV10": {"on_each_member's_sign": {"agree": 4, "disagree": 0}, "on_each_pair's_order": {"agree": 5, "disagree": 0, "too_close_to_tell": 1}, "mean_difference": -26.2, "mean_absolute_difference_as_percent_of_the_mean_size": 14.5, "mean_absolute_difference_in_changes_between_members_as_percent_of_their_mean_size": 9.3}}}, {"quantity": "the gap, in eV", "methods_and_checks": [{"for": ["n = 0"], "about": "DFT in VASP at 0 K, in small ordered cells, from structures that the learned potential PET-MAD proposed. Each functional has its own relaxations, but for the hybrids and any G₀W₀, which are on the r²SCAN+rVV10 structures. Of the checks against measurements that bear on such cells, HSE06 passed 1 and missed none, as the members' records say."}, {"for": ["n = 1 in 16 formula units, Ti₁₅LaHO₃₂", "n = 1 in 8 formula units, Ti₇LaHO₁₆", "n = 2 in 8 formula units, Ti₆La₂H₂O₁₆"], "about": "DFT in VASP at 0 K, in small ordered cells, from structures that the learned potential PET-MAD proposed. Each functional has its own relaxations, but for the hybrids and any G₀W₀, which are on the r²SCAN+rVV10 structures. Of the checks against measurements that bear on such cells, HSE06 passed 1 and missed none, as the members' records say. A doped cell is one arrangement in one shape of cell, either of which can decide the sign of a change."}], "members": [{"member": "n = 0", "note": "Its own record lists a doubt.", "r²SCAN+rVV10": 2.21, "PBEsol": 1.87, "LDA": 1.84, "HSE06": 3.4, "dielectric-dependent hybrid": 3.0, "G₀W₀": 3.56}, {"member": "n = 1 in 16 formula units, Ti₁₅LaHO₃₂", "note": "Its own record lists a doubt.", "r²SCAN+rVV10": 2.31, "PBEsol": 1.98, "LDA": 1.93, "HSE06": 3.49, "dielectric-dependent hybrid": 3.2}, {"member": "n = 1 in 8 formula units, Ti₇LaHO₁₆", "note": "Its own record lists a doubt.", "r²SCAN+rVV10": 3.0, "PBEsol": 2.67, "LDA": 2.64, "HSE06": 4.22, "dielectric-dependent hybrid": 4.2}, {"member": "n = 2 in 8 formula units, Ti₆La₂H₂O₁₆", "note": "The rutile cell ends in another form in PBEsol than in r²SCAN+rVV10 and the LDA, so their values are for different structures, in which some distances differ by about 1.2 Å or more, even at one volume. Its own record lists a doubt.", "r²SCAN+rVV10": 2.98, "PBEsol": 2.84, "LDA": 2.65, "HSE06": 4.18, "dielectric-dependent hybrid": 4.23}], "agreement": {"margin": 0.02, "all methods": {"on_each_member's_sign": {"agree": 4, "disagree": 0}, "on_each_pair's_order": {"agree": 5, "disagree": 1}}, "PBEsol against r²SCAN+rVV10": {"on_each_member's_sign": {"agree": 4, "disagree": 0}, "on_each_pair's_order": {"agree": 5, "disagree": 0, "too_close_to_tell": 1}, "mean_difference": -0.285, "mean_absolute_difference_as_percent_of_the_mean_size": 10.9, "mean_absolute_difference_in_changes_between_members_as_percent_of_their_mean_size": 19.7}, "LDA against r²SCAN+rVV10": {"on_each_member's_sign": {"agree": 4, "disagree": 0}, "on_each_pair's_order": {"agree": 5, "disagree": 0, "too_close_to_tell": 1}, "mean_difference": -0.36, "mean_absolute_difference_as_percent_of_the_mean_size": 13.7, "mean_absolute_difference_in_changes_between_members_as_percent_of_their_mean_size": 5.3}, "HSE06 against r²SCAN+rVV10": {"on_each_member's_sign": {"agree": 4, "disagree": 0}, "on_each_pair's_order": {"agree": 5, "disagree": 0, "too_close_to_tell": 1}, "mean_difference": 1.2, "mean_absolute_difference_as_percent_of_the_mean_size": 45.6, "mean_absolute_difference_in_changes_between_members_as_percent_of_their_mean_size": 4.3}, "dielectric-dependent hybrid against r²SCAN+rVV10": {"on_each_member's_sign": {"agree": 4, "disagree": 0}, "on_each_pair's_order": {"agree": 5, "disagree": 0, "too_close_to_tell": 1}, "mean_difference": 1.03, "mean_absolute_difference_as_percent_of_the_mean_size": 39.3, "mean_absolute_difference_in_changes_between_members_as_percent_of_their_mean_size": 55.6}}}]}